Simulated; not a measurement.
{"formula": "VCrFeGa", "space_group": "F-43m", "property": "relaxed structure and formation energy", "method": {"name": "r²SCAN", "program": "dft", "known_error": "On magnetic metals in our tests, it missed measured formation enthalpies by 0.08 eV per atom and volumes by 2% on average. Its competing phases and elements may have used any of our builds. Put on one zero, their energies agreed within 0.13 meV per atom in nine of ten, but about one magnetic run in fifty ended in another state."}, "notes": ["A learned potential took the relaxation's first steps, and DFT finished it. No distortion of lower symmetry was looked for, except any that an order of spins or orbitals brings, so the crystal may be unstable against one.", "The hull is built from a list of measured and predicted phases of these elements, in the same method. Most of those were relaxed by a learned potential and then loosely by DFT, which in a few left the potential's cell as it was.", "In our tests the cohesive energies of 22 transition metals missed by 0.4 eV per atom on average, and a compound carries its elements' errors in proportion.", "The states at the Fermi level are averaged over about 0.1 eV.", "Our list of phases has no other structure of this formula, so none was compared.", "r²SCAN puts the magnetic metals Cr, Fe and Co too low in energy beside many of their compounds, so one that has been made can seem unstable, most of all where that element is among its competing phases. In our tests, the formation energies of CoSb, Co₂P, Zr₂Co, HfCo₂, FeGe, FeSi and Cr₃Si lay about 0.1 to 0.2 eV per atom above measured ones, but those of Pt's alloys with Cr or Fe (CrPt₃, FePt, FePt₃ and Fe₃Pt) lay about as far below.", "r²SCAN can give a metal moments that are too large, or that the real one lacks, and can choose the wrong order."], "structure": {"cell": {"a": 5.939}, "sites": [["V", "4a", 0, 0, 0], ["Cr", "4c", 0.25, 0.25, 0.25], ["Fe", "4d", 0.75, 0.75, 0.75], ["Ga", "4b", 0.5, 0.5, 0.5]], "relaxed_in": "r²SCAN", "before_relaxation": {"source": "a calculated one from the Open Quantum Materials Database", "space_group": "F-43m", "cell": {"a": 5.821}, "sites": [["V", "4a", 0, 0, 0], ["Cr", "4c", 0.25, 0.25, 0.25], ["Fe", "4d", 0.75, 0.75, 0.75], ["Ga", "4b", 0.5, 0.5, 0.5]]}}, "values": {"formation_energy_eV_per_atom": -0.102, "energy_above_hull_meV_per_atom": 64, "cohesive_energy_eV_per_atom": 4.02, "band_gap_eV": 0.0, "states_at_fermi_level_per_eV_per_atom": 0.67, "unenhanced_sommerfeld_coefficient_mJ_per_K2_per_mol_of_atoms": 1.58, "density_g_per_cm3": 7.24, "volume_Å3_per_atom": 13.1, "magnetic_order": "ferrimagnetic", "kind_of_order_is_decided_in_this_method": true, "net_moment_μB_per_formula_unit": 3.66, "dimensions_of_bonding": 3, "is_polar": false, "nearest_neighbours_Å": {"Cr–Ga": 2.57, "V–Cr": 2.57, "V–Fe": 2.57}, "neighbours": {"V": "4 Cr at 2.57 Å, 4 Fe at 2.57 Å and 6 Ga at 2.97 Å", "Cr": "4 V at 2.57 Å, 4 Ga at 2.57 Å and 6 Fe at 2.97 Å", "Fe": "4 V at 2.57 Å, 4 Ga at 2.57 Å and 6 Cr at 2.97 Å", "Ga": "4 Cr at 2.57 Å, 4 Fe at 2.57 Å and 6 V at 2.97 Å"}, "lowest_mixture_of_other_formulas": [{"formula": "VGa", "space_group": "P4/mmm", "share_of_atoms": 0.417, "formation_energy_eV_per_atom": -0.301, "structure_is_by_analogy": true}, {"formula": "Cr", "share_of_atoms": 0.25}, {"formula": "Fe3Ga", "space_group": "Pm-3m", "share_of_atoms": 0.167, "formation_energy_eV_per_atom": -0.126, "structure_is_from": "the Materials Project"}, {"formula": "VFe3", "space_group": "Immm", "share_of_atoms": 0.167, "formation_energy_eV_per_atom": -0.115, "structure_is_from": "our own calculations"}], "energy_above_that_mixture_meV_per_atom": 64}, "notes_on_the_results": {"notes": ["The formation energy is relative to bcc V, antiferromagnetic bcc Cr, ferromagnetic bcc Fe and α-Ga."]}, "run_times": {"relaxation_and_ground_state": ["The learned potential PET-OMat, first guess at the structure, which DFT may not use (4 atoms): 6 s on 4 vCPUs (AMD EPYC).", "r²SCAN single point, 6 runs (4 atoms, spin-polarised): from 9 s (8×8×8 k-mesh, light settings) to 2.1 min (9×9×9 k-mesh, light settings) on 4 vCPUs, summing to 5.5 min.", "r²SCAN relaxation, 2 runs (4 atoms, 9×9×9 k-mesh, spin-polarised): 9 s (2 steps) and 13 s (5 steps) on 4 vCPUs (AMD EPYC).", "r²SCAN relaxation, 3 runs (spin-polarised): from 8 s (4 atoms, 16×16×16 k-mesh, 2 steps) to 17 s (8 atoms, 392 k-points, 6 steps) on 16 vCPUs (AMD EPYC), summing to 35 s.", "r²SCAN single point, 15 runs (light settings): from 5 s (4 atoms, 9×9×9 k-mesh) to 1.8 min (8 atoms, 432 k-points, spin-polarised) on 4 vCPUs (AMD EPYC), summing to 4.5 min.", "r²SCAN relaxation, 3 runs (4 atoms, spin-polarised): from 20 s (9×9×9 k-mesh, 5 steps) to 81 s (16×16×16 k-mesh, 5 steps) on 4 vCPUs (Intel Xeon), summing to 2.0 min.", "r²SCAN single point, 3 runs (spin-polarised, light settings): from 13 s (4 atoms, 9×9×9 k-mesh) to 48 s (8 atoms, 432 k-points) on 4 vCPUs (Intel Xeon), summing to 95 s.", "r²SCAN relaxation (4 atoms, 9×9×9 k-mesh, spin-polarised, 3 steps): 74 s on 4 vCPUs (Intel Xeon).", "r²SCAN single point with band energies, 2 runs (4 atoms, 16×16×16 k-mesh, spin-polarised): 46 s (bands at 32 k-points) and 74 s (bands at 145 k-points) on 4 vCPUs (Intel Xeon).", "Together these used 79 vCPU-minutes."]}}